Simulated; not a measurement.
{"formula": "SrPt4As6", "space_group": "C2/c", "property": "orbital make-up of the electronic states", "method": {"name": "r²SCAN, with Löwdin's projections of the states", "program": "our DFT code", "known_error": "In our tests on 61 crystals, our DFT code and VASP agreed within 0.05 eV on a centre and 1 point on a share nine times in ten, but another choice of orbitals often changes a share by 10 to 60% of itself, and typically moves a centre by 0.1 eV, or by 0.3 for an early metal's d and 0.7 for a metal's p."}, "notes": ["Our DFT code projects the states on free atoms' orbitals, made orthogonal by Löwdin's method, and our own script averages over energy, so counts and shares are approximate.", "A shell's centre is the mean energy of the middle 80% of its filled states, over all its element's atoms, and its marks are the means around their 10% and 90% points. Its count includes its share of the bonds, so a formally empty shell has one too.", "Energies are from the valence-band top, and states are counted down to −12 eV, or −17 for As 4s and As 4p. A shell may have gaps between its marks, so its centre is a mean and needn't be a level. Weight in a distant band can pull a mark far out, and the centre too.", "The shares of the highest filled and the lowest empty state are means over any states that are degenerate with them. Those within 0.3 eV can differ, since a flatter band nearby can outweigh that state.", "The rest of the states lies in shells that aren't named, such as most elements' outer s, or in no orbital, as between the atoms. Most metals' empty p shells aren't projected on, so their neighbours' counts and shares take in part of that weight.", "The empty d shell of Sr is projected on for the shares, and not for the counts.", "The d shell of Sr is wide enough to take in part of the neighbours' states, so its weight in the filled states can be too high.", "These states are calculated without spin–orbit coupling, which would split Pt 5d, and could mix or swap the make-up of the band edges.", "The remaining notes are on the crystal's structure and ground state.", "The ground state's band edges weren't searched for again with spin–orbit coupling, so its gap with that may be too wide. The ground state's two gaps alone don't show whether spin–orbit coupling has inverted the bands."], "caution": "The crystal's structure or ground state is in some doubt; see the notes after the results.", "structure": {"cell": {"a": 8.641, "b": 8.371, "c": 12.042, "beta": 90.9}, "sites": [["Sr", "4e", 0, 0.0941, 0.25], ["Pt", "4a", 0, 0, 0], ["Pt", "4b", 0, 0.5, 0], ["Pt", "8f", 0.2158, 0.2099, 0.7503], ["As", "8f", 0.1157, 0.4809, 0.6918], ["As", "8f", 0.1313, 0.2462, 0.9454], ["As", "8f", 0.2484, 0.3709, 0.4436]], "relaxed_in": "r²SCAN", "starting_structure": "a calculated one from the Materials Project"}, "values": {"filled_shells": {"Pt 5d": {"electrons_per_atom": 8.9, "centre_eV": -3.58, "lower_mark_eV": -5.6, "upper_mark_eV": -2.1}, "As 4s": {"electrons_per_atom": 1.7, "centre_eV": -11.23, "lower_mark_eV": -13.3, "upper_mark_eV": -5.5}, "As 4p": {"electrons_per_atom": 3.5, "centre_eV": -3.7, "lower_mark_eV": -7.1, "upper_mark_eV": -0.9}}, "shares_within_0.3_eV_of_the_valence_band_top_percent": {"As 4p": 77, "Pt 5d": 13, "As 4s": 2, "Sr 4d": 1, "the rest": 7}, "shares_within_0.3_eV_of_the_conduction_band_bottom_percent": {"As 4p": 32, "Pt 5d": 26, "As 4s": 14, "Sr 4d": 3, "the rest": 25}, "shares_of_the_highest_filled_state_percent": {"As 4p": 70, "Pt 5d": 14, "As 4s": 3, "the rest": 13}, "shares_of_the_lowest_empty_state_percent": {"As 4p": 30, "Pt 5d": 27, "As 4s": 14, "Sr 4d": 2, "the rest": 26}}, "ground_state": {"method": "r²SCAN", "program": "our DFT code", "energy_above_hull_meV_per_atom": 0, "magnetic_order": "none"}, "notes_on_the_results": {"notes": ["The remaining notes are on the crystal's structure and ground state.", "In r²SCAN, a gap as narrow as this crystal's is often half the real one, or less."]}, "run_times": {"this_property": ["Our DFT code, r²SCAN single point with density of states, 2 runs (22 atoms, 75 k-points, 405-point k-mesh for the density of states): 50 to 72 s each on 16 vCPUs (AMD EPYC).", "Of these, the runs added for the analysis of the shells (methods run: r²SCAN) used 13 vCPU-minutes.", "Of these, the runs added for the analysis of the band edges (methods run: r²SCAN) used 19 vCPU-minutes.", "A calculation may also rest on runs that weren't added for it."]}}